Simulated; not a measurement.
{"step": "Rh(EtCp)(cod)* → Rh(cyclo[CCH2CH2CHCHCH2CH2CH])(EtCp)* + H*", "abbreviations": {"EtCp": "ethylcyclopentadienyl, C7H9", "cod": "1,5-cyclooctadiene, C8H12"}, "face": "Rh(211)", "about": "Part of a network of reactions for the thermal atomic layer deposition of Rh on itself. The slab was cut from the crystal at rev-vdW-DF2's lattice (a = 3.811 Å), and is 8.4 Å thick, with its lowest 50% of atoms held. It has (111) terraces three atoms wide, between (100) steps. In rev-vdW-DF2's tests of this slab with Cl, CO and an adatom, a finer k-mesh than the energies' moved an energy of adsorption by up to 0.02 eV (1.3%), a wider cell (where the site was the same) by 0.006 eV (0.4%), and more held layers by 0.03 eV (1.7%), where the percentages are of those energies' mean size. The clean slab has no moment in rev-vdW-DF2, but r²SCAN+rVV10 has a magnetic state that is 2 meV an atom lower, which isn't used.", "method": "Plane-wave PAW DFT in our DFT code. rev-vdW-DF2 made the structures and vibrations, from starts that learned potentials proposed, and r²SCAN+rVV10, optB88-vdW and RPBE are single points on those structures. optB88-vdW is close kin to rev-vdW-DF2, so their agreement shows little, and RPBE has no dispersion, so it binds large fragments too weakly. A star marks what is adsorbed. Each fragment is alone in its cell on a clean face, where a film that grows is crowded and rough. Energies are electronic, with no zero-point energy unless they say so. The slab is Rh120, with its lowest 60 atoms held, in a cell of 1.78 nm² by 27.5 Å, with a dipole correction. Its k-mesh is 2×2 shifted for structures and 2×2 shifted for energies, which are extrapolated from a Gaussian smearing of 0.2 eV. Each energy had a search for lower electronic states. rev-vdW-DF2's also tested for a magnet, and the other methods have spin only where it found one. Wavenumbers are with the slab held still, so by the reduced mass the stretch of a bond to one of its atoms is too low, by up to about half where that atom is much the lighter. Reactants and products are each at their lowest found, and apart, from runs that aren't among those timed here. For a metal complex that any cycle doses, a whole silane, H2, O2, O3 and N2O, that is only among the forms in which it lands from the gas. Free molecules and solids were relaxed in rev-vdW-DF2 too, in cells and meshes of their own, and each method has one cutoff for them and the slab. Atoms count as bonded within 1.22 times the sum of their covalent radii plus 0.1 Å, and hollows of different stacking aren't told apart.", "search": "The learned potential PET-MAD began 18 scans and 40 guesses with the bonds half made, and refined the lowest, which it also tried at 24 other places. Another learned potential climbed from 32 copies of the lowest tops. DFT tried 3 of the lowest paths, and a lower one may exist. Moves between sites and conformers are taken to be faster than the step. One calculator jumped between all these structures, which is the likely cause of any warning on its trajectory's energy.", "known_errors": ["Against 15 barriers of small molecules on Ru, Rh, Ir and NiAl, derived from measurements (three are those of functionals that match molecular beams, one of them RPBE), the mean absolute error was 0.41 eV (46% of the mean size) in rev-vdW-DF2, 0.50 (55%) in r²SCAN+rVV10, 0.35 (39%) in optB88-vdW and 0.16 (18%) in RPBE. On average rev-vdW-DF2 put the 7 from the gas 0.56 eV (77%) too low, the 5 splittings on the surface 0.29 eV (31%) too low and the 3 recombinations 0.28 eV (22%) too high. In rev-vdW-DF2, 29 differences between them of over 0.2 eV (0.87 on average) were 58% off, and 86% had the right sign. So rev-vdW-DF2 missed our pass mark (0.2 eV and 25%, with differences under 50% off and 85% right in sign). RPBE met it. Trends between faces are barely tested. No measured case had a halogen, a precursor or a large ligand, or was on Mo or a silicide.", "In all 26 whole reactions that were checked against tabulated enthalpies (of metal halides, carbonyls and RuO₄), all four methods put the way from the gaseous precursor to the film too far uphill, by a mean 1.6 to 1.9 eV a molecule (47% to 57% of the mean size). Their spread doesn't show this error, and how it's shared among the steps is unknown.", "A random 162 steps were searched again on PET-MAD alone, about three times as hard and from another seed. In rev-vdW-DF2 its top was over 0.1 eV lower (about 14% of a typical barrier) in 24, and that much higher in 11. Only 10 of the lower ones were converged saddles that lead to the products, and those were at most 0.5 eV lower.", "As a test of the program alone, VASP made r²SCAN+rVV10 single points on the same structures for 1099 steps of smaller fragments without spin. Its barriers differed from our DFT code's by a mean 0.004 eV (0.6% of their mean size), and by at most 0.03."], "outcome": "The top is a saddle that was converged on DFT's forces, with a negative curvature along its mode. DFT relaxations from its two sides gave the structures before and after it. Those could stop at 0.05 eV/Å, so either may be a shelf and no true minimum.", "top_above_the_reactants_eV": {"rev-vdW-DF2": 0.47, "r²SCAN+rVV10": 0.46, "optB88-vdW": 0.55, "RPBE": 0.61, "range": "0.15 eV, 29% of their mean size (0.09 eV without RPBE)"}, "top_above_the_free_molecule_eV": {"rev-vdW-DF2": -2.77, "r²SCAN+rVV10": -3.43, "optB88-vdW": -2.61, "RPBE": 0.92, "range": "4.35 eV, 179% of their mean size (0.82 eV without RPBE)", "signs": "differ, but only by RPBE's"}, "reaction_energy_eV": {"rev-vdW-DF2": -1.4, "r²SCAN+rVV10": -1.54, "optB88-vdW": -1.29, "RPBE": -1.49, "range": "0.25 eV, 17% of their mean size (0.25 eV without RPBE)", "signs": "agree"}, "rates": {"about": "By transition-state theory, at kT/h over the highest in free energy of the top and the two sides, with no tunnelling, diffusion or count of equivalent paths. Where two fragments meet, a constant is per site, and is to be multiplied by both coverages. The adsorbate's atoms vibrate harmonically on a rigid slab, with imaginary modes and those under 50 cm⁻¹ raised to that, which understates the entropy of what is loosely bound.", "°C": [200, 300, 400], "forward": {"rev-vdW-DF2_zero_point_change_to_the_top_eV": -0.12, "rev-vdW-DF2_prefactor_over_the_top_at_300_°C_per_s": "5.0e+12", "log10_rate_constant_per_s": {"rev-vdW-DF2": [8.9, 9.6, 10.1], "r²SCAN+rVV10": [9.1, 9.8, 10.3], "optB88-vdW": [8.1, 8.9, 9.5], "RPBE": [7.4, 8.4, 9.1], "range": [1.7, 1.4, 1.2], "range_without_RPBE": [1.0, 0.9, 0.8]}}, "backward": {"rev-vdW-DF2_zero_point_change_to_the_top_eV": 0.04, "rev-vdW-DF2_prefactor_over_the_top_at_300_°C_per_s": "7.9e+12", "log10_rate_constant_per_s": {"rev-vdW-DF2": [-7.5, -3.9, -1.4], "r²SCAN+rVV10": [-8.8, -5.0, -2.3], "optB88-vdW": [-7.2, -3.6, -1.1], "RPBE": [-9.9, -5.9, -3.1], "range": [2.7, 2.3, 2.0], "range_without_RPBE": [1.6, 1.4, 1.2]}}, "from_the_gas": {"about": "Of an ideal gas that is trapped at every collision, and then either leaves or takes this step, on 15 sites a nm².", "collisions_per_site_and_s_at_10_Pa": [4600.0, 4200.0, 3900.0], "log10_chance_per_collision": {"rev-vdW-DF2": [0.0, 0.0, 0.0], "r²SCAN+rVV10": [0.0, 0.0, 0.0], "optB88-vdW": [0.0, 0.0, 0.0], "RPBE": [-13.9, -12.5, -11.5], "range": [13.9, 12.5, 11.5], "range_without_RPBE": [0.0, 0.0, 0.0]}}}, "in_rev-vdW-DF2": {"apart": {"Rh(EtCp)(cod)*": "Rh to 5 Rh; C to 1 Rh (×5)", "Rh(cyclo[CCH2CH2CHCHCH2CH2CH])(EtCp)*": "Rh to 5 Rh; C to 1 Rh (×4); C to 2 Rh (×2); H to 1 Rh (×2)", "H*": "H to 2 Rh"}, "along_the_path": {"before": {"eV_against_the_top_on_the_structures_mesh": -0.35, "parting_C20–H21_Å": 1.11, "bonded": "Rh to 5 Rh; C to 1 Rh (×5)"}, "top": {"eV_against_the_top_on_the_structures_mesh": 0.0, "parting_C20–H21_Å": 1.57, "bonded": "Rh to 5 Rh; C to 1 Rh (×5); H to 1 Rh"}, "after": {"eV_against_the_top_on_the_structures_mesh": -0.5, "parting_C20–H21_Å": 2.9, "bonded": "Rh to 5 Rh; C to 1 Rh (×5); H to 3 Rh"}}, "at_the_top": {"bonds_to_the_slab_Å": {"Rh1–Rh(s)": [2.79, 2.79, 2.79, 2.8, 2.83], "C9–Rh(s)": [2.14], "C10–Rh(s)": [2.2], "C12–Rh(s)": [2.04], "C14–Rh(s)": [2.24], "C20–Rh(s)": [2.03], "H21–Rh(s)": [1.63]}, "own_bonds_Å": {"C2–C6": 1.54, "C6–C9": 1.53, "C9–C10": 1.5, "C10–C12": 1.49, "C12–C14": 1.47, "Rh1–C16": 2.19, "C9–C16": 1.52, "C14–C16": 1.49, "Rh1–C18": 2.25, "Rh1–C20": 2.25, "C18–C20": 1.41, "C20–C22": 1.52, "C22–C25": 1.53, "Rh1–C28": 2.25, "C25–C28": 1.5, "Rh1–C30": 2.23, "C28–C30": 1.4, "C30–C32": 1.52, "C18–C35": 1.51, "C32–C35": 1.54}, "bader_charge_e": -0.18, "bader_charges_e": {"Rh1": 0.29, "C2": 0.02, "C6": 0.05, "C9": -0.07, "C10": -0.11, "C12": -0.1, "C14": -0.1, "C16": -0.08, "C18": -0.07, "C20": -0.17, "C22": 0.04, "C25": 0.04, "C28": -0.1, "C30": -0.08, "C32": 0.04, "C35": 0.05}, "work_function_eV": {"clean": 5.14, "with_it": 4.08}, "d_band_centre_of_the_bonded_atoms_when_clean_eV": -1.77, "largest_move_of_a_slab_atom_Å": 0.2, "wavenumbers_cm-1": "742i 62 77 83 100 101 118 137 149 153 171 180 188 204 211 237 248 258 277 300 326 332 334 385 402 441 466 529 544 552 556 590 651 679 696 721 752 761 770 779 788 799 832 834 853 873 882 894 911 929 940 951 963 966 979 1006 1012 1019 1033 1041 1065 1080 1137 1141 1165 1172 1190 1198 1210 1214 1239 1255 1259 1269 1274 1283 1291 1311 1322 1341 1346 1365 1393 1406 1414 1433 1438 1441 1450 1471 1840 2679 2780 2788 2838 2869 2900 2901 2920 2926 2931 2935 2940 2954 2980 2998 3011 3015 3023 3035 3038", "structure_Å": "Rh1 0.00 0.00 1.07; C2 2.72 -3.46 3.64; H3 3.61 -3.46 4.29; H4 2.42 -4.51 3.48; H5 1.90 -2.96 4.19; C6 3.03 -2.75 2.31; H7 3.89 -3.29 1.85; H8 3.37 -1.72 2.49; C9 1.85 -2.73 1.32; C10 1.31 -4.07 0.93; H11 1.96 -4.94 1.15; C12 -0.08 -4.19 1.44; H13 -0.32 -5.01 2.14; C14 -0.53 -2.82 1.77; H15 -1.27 -2.75 2.57; C16 0.67 -1.94 1.85; H17 0.86 -1.60 2.87; C18 -1.53 -0.15 2.72; H19 -2.20 -0.99 2.52; C20 -1.78 1.02 1.99; H21 -3.27 0.97 1.51; C22 -1.52 2.39 2.60; H23 -2.30 3.10 2.24; H24 -1.66 2.32 3.69; C25 -0.14 2.93 2.22; H26 -0.23 3.53 1.30; H27 0.23 3.63 3.00; C28 0.89 1.87 1.97; H29 1.75 2.20 1.35; C30 1.16 0.77 2.81; H31 2.16 0.33 2.71; C32 0.46 0.58 4.15; H33 0.29 1.58 4.59; H34 1.15 0.07 4.84; C35 -0.86 -0.20 4.08; H36 -0.68 -1.26 4.33; H37 -1.57 0.17 4.85; Rh(s) -0.21 1.26 -1.41; Rh(s) 0.31 -1.39 -1.37; Rh(s) 2.17 0.34 -0.66; Rh(s) -2.48 0.80 0.10; Rh(s) -1.77 -1.93 0.13; Rh(s) 2.69 -2.27 -0.59; Rh(s) 0.86 -4.08 -1.22; Rh(s) -1.43 -4.56 -0.04"}}, "notes": ["Whatever has over nine atoms other than H is in a wider cell than the rest. Each energy is taken against its own cell's clean slab.", "In RPBE the reactant lies above the free molecule at this structure, so that method's rates here mean little."], "doubts": ["Some of these results are doubtful; see the notes after them."], "notes_on_the_results": {"doubts": ["Rh(EtCp)(cod)* has a ring that lies on the slab, and holds its Rh by only one carbon, so it's well on the way to splitting.", "Rh(cyclo[CCH2CH2CHCHCH2CH2CH])(EtCp)* has a ring that lies on the slab, and holds its Rh by only one carbon, so it's well on the way to splitting."]}, "run_times": ["a search for a fragment's poses with the learned potential PET-MAD (157 atoms): 3,440 s on 16 vCPUs (AMD EPYC).", "a search for a step's saddles with the learned potential PET-MAD (157 atoms): 1,781 s on 16 vCPUs (Intel Xeon).", "rev-vdW-DF2 search for a saddle and its ends in our DFT code, with the learned potential PET-MAD choosing the steps, 2 runs (157 atoms): 1,478 to 2,906 s each on 16 vCPUs (AMD EPYC, Intel Xeon).", "rev-vdW-DF2 relaxation of a slab in our DFT code (120 atoms): 124 s on 16 vCPUs (AMD EPYC).", "rev-vdW-DF2 single point on a slab in our DFT code, with a search for lower electronic states, 3 runs (120 to 157 atoms): 92 to 979 s each on 16 vCPUs (AMD EPYC, Intel Xeon).", "r²SCAN+rVV10 single point on a slab in our DFT code, with a search for lower electronic states, 2 runs (120 to 157 atoms): 231 to 342 s each on 16 vCPUs (AMD EPYC).", "optB88-vdW single point on a slab in our DFT code, with a search for lower electronic states, 2 runs (120 to 157 atoms): 150 to 156 s each on 16 vCPUs (AMD EPYC).", "RPBE single point on a slab in our DFT code, with a search for lower electronic states, 2 runs (120 to 157 atoms): 76 to 100 s each on 16 vCPUs (AMD EPYC, Intel Xeon).", "searches for saddles and their ends with a learned potential, and not DFT (157 atoms): 28 s on one shared H100.", "rev-vdW-DF2 force constants of an adsorbate by finite differences in our DFT code, 7 runs (157 atoms): 1,740 to 7,030 s each on 16 vCPUs (AMD EPYC, Intel Xeon)."]}